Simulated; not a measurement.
{"formula": "Zn2Sn2As3P", "space_group": "C2", "property": "point defect", "of": {"defect": "As vacancy", "site": ["As", "2a", 0, 0.7662, 0]}, "method": {"name": "DD-RSH-CAM supercell at one k-point, with the atoms held where r²SCAN+rVV10 left them after a search in PBEsol, and corrected for its size", "program": "VASP 6.6.1, with our DFT code for the band gap and the permittivities, and pydefect 0.10.1 for the correction", "known_error": "Seven anion vacancies' levels were 0.2 eV from measured ones on average."}, "notes": ["Charges from +3 to −1 were calculated, in a supercell of 48 atoms whose images lie 10.8 Å apart. There, at one mean-value k-point, away from Γ, VASP relaxed 13 defect structures with PBEsol, and then, with r²SCAN+rVV10, the best at each charge that the defect held. A relaxation stops, often at its first step in the second functional, once it is predicted to gain under 4 meV more in the first or 8 meV in the second, and that gain is counted. One that runs out of steps may have up to 50 meV left. The size correction (after Kumagai and Oba) uses a static permittivity of 14.5 to 15.1 by axis. Of two sites it is on the one that is lowest at a charge of +3, by 0.02 eV in PBEsol. Its other charges were started only there, and on another site its levels may differ."], "caution": "Some of these results are doubtful; see the notes after them.", "values": {"host_band_gap_eV": 1.07, "stable_charges": [1, 0, -1], "further_charges_may_be_stable": true, "transition_levels": [{"charges": "+1/0", "above_valence_band_eV": 0.55, "below_conduction_band_eV": 0.51}, {"charges": "0/-1", "above_valence_band_eV": 0.77, "below_conduction_band_eV": 0.29}]}, "structure": {"cell": {"a": 12.968, "b": 5.792, "c": 5.775, "beta": 116.44}, "sites": [["Zn", "4c", 0.1206, 0, 0.8604], ["Sn", "4c", 0.1244, 0.4877, 0.3776], ["As", "2a", 0, 0.7662, 0], ["As", "4c", 0.2499, 0.7416, 0.7769], ["P", "2b", 0, 0.2252, 0.5]], "relaxed_in": "r²SCAN+rVV10", "starting_structure": "a calculated one from the Open Quantum Materials Database"}, "ground_state": {"method": "r²SCAN+rVV10", "program": "our DFT code", "energy_above_hull_meV_per_atom": 2, "magnetic_order": "none"}, "notes_on_the_results": {"notes": ["VASP then ran DD-RSH-CAM on three of the defect's structures and on the perfect cell, with the atoms held. Those are the states that were stable in r²SCAN or might become so, and the hybrid hasn't tested any other charge. The valence-band top is the perfect cell's highest level, moved by r²SCAN's step from its k-point to the true top, and the gap of 1.1 eV is DD-RSH-CAM's by our DFT code. These values leave out spin–orbit coupling, which narrows the ground state's gap by 0.07 eV. DD-RSH-CAM's share of exact exchange falls from 100% at short range to 8% at long range, which is the inverse of the crystal's electronic permittivity, and is half way between at 0.4 Å.", "As the Fermi level rises through the gap, the defect's charge seems to go from +1 to 0, then −1. (+1/0) lies 0.55 eV above the valence-band top and 0.51 eV below the conduction-band bottom. (0/−1) lies 0.77 eV above the valence-band top and 0.29 eV below the conduction-band bottom.", "Counting from the valence-band top, the study from r²SCAN+rVV10's energies, in HSE06's gap of 1.0 eV, has (+1/0) at 0.44 eV; (0/−1) at 0.70 eV. That puts (+1/0) 0.53 eV and (0/−1) 0.27 eV below HSE06's conduction-band bottom. Not all of that study's levels are settled.", "At a charge of +1, its 2 nearest Zn (at first 2.46 Å away) move about 0.4 Å outwards, and its 2 nearest Sn (at first 2.61 Å away) move about 0.4 Å inwards. At a charge of 0, with one unpaired electron and 64% of the atoms' spin on two Sn and two As, its 2 nearest Zn (at first 2.46 Å away) move about 0.4 Å outwards, and its 2 nearest Sn (at first 2.61 Å away) move about 0.4 Å inwards. At a charge of −1, its 2 nearest Zn (at first 2.46 Å away) move about 0.35 Å outwards, and its 2 nearest Sn (at first 2.61 Å away) move about 0.45 Å inwards.", "The study in r²SCAN has these doubts, which the hybrid hasn't tested. A separate search, for the crystal's doping limits, found this defect lower, with a formation energy at the valence-band top of 1.99 eV at a charge of −1, though perhaps on another site. So a stable charge or a level may be missing or wrong here.", "The charge 0 is stable by only 0.11 eV, which is within this method's error, so it may not be stable at all.", "The remaining notes are on the crystal's structure and ground state.", "At its size, the gap in r²SCAN+rVV10 is typically 20 to 40% too narrow, by our tests, and can be under half the real one."]}, "run_times": {"this_property": ["Our DFT code, r²SCAN DFPT permittivity and Born charges with their ground state (8 atoms, 200 k-points, further k-points of its own for the field's response): 3.3 min on 16 vCPUs (AMD EPYC).", "Our DFT code, RPA@r²SCAN dielectric matrix at one q-point with its ground state (8 atoms, 4 k-points, 810 empty bands, 150 eV screening cutoff): 16 s on 16 vCPUs (AMD EPYC).", "Our DFT code, DD-RSH-CAM single point (8 atoms, 75 k-points): 1.8 min on 16 vCPUs (AMD EPYC).", "Our DFT code, DD-RSH-CAM's screened stand-in single point with band energies (8 atoms, 75 k-points, bands at 3 k-points): 2.2 min on 16 vCPUs (AMD EPYC).", "Our DFT code, r²SCAN single point, 2 runs (8 atoms): 11 s (48 k-points) and 22 s (200 k-points) on 4 vCPUs (AMD EPYC).", "Our DFT code, r²SCAN single point with band energies (8 atoms, 135 k-points, bands at 172 k-points): 15 s on 16 vCPUs (AMD EPYC).", "Our DFT code, r²SCAN single point with band energies, 2 runs (8 atoms): 12 s (5×5×5 k-mesh, bands at 4 k-points) and 19 s (135 k-points, bands at 5 k-points) on 4 vCPUs (AMD EPYC).", "Our DFT code, HSE06 single point with band energies (8 atoms, 75 k-points, bands at 3 k-points): 1.9 min on 16 vCPUs (AMD EPYC).", "Our DFT code, r²SCAN DFPT Γ-point phonons, permittivity and Born charges with their ground state (8 atoms, 200 k-points, further k-points of its own for the field's response): 3.7 min on 16 vCPUs (AMD EPYC).", "pydefect, finite-size charge corrections, 14 runs: 2 to 3 s each on 4 vCPUs, summing to 34 s.", "Its runs, timed or not, include those on the perfect crystal, and the semilocal search for the defect's structures."]}}